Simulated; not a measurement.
{"title": "Be in place of Ga, by its depth in H-covered GaP(001)-2×2", "sort": "surface segregation", "process": "epitaxy on GaP from the vapour, or its doping, pretreatment or contamination", "equation": "Be (deep) + Ga (shallow) → Be (shallow) + Ga (deep)", "surface": "H-covered GaP(001)-2×2: rows of P dimers. One atom of each dimer bears H.", "series": [{"series": "surface segregation, as the dopant changes (its sublattice: cation sites; crystal: GaP; face: (001)-2×2; cover: H)", "what_changes": "the dopant", "here": "Be"}, {"series": "surface segregation, as the crystal changes (dopant: Be; its sublattice: cation sites; face: (001)-2×2; cover: H)", "what_changes": "the crystal", "here": "GaP"}], "method": {"slab": "The slab has 15 atomic layers, and was built at the bulk's r²SCAN+rVV10 lattice constants. Its lowest two layers are held, as is the underside's ending of H on three dangling bonds in four. The top's reconstruction and cover were chosen, and weren't tested against others. The dopant was relaxed from the lattice's sites. No other form, such as an interstitial, was searched for. For this record DFT relaxed all but the 28 held atoms of the slab's 136 (BeGa₅₅P₆₄H₁₆), in a periodic cell of 10.87 by 10.87 Å at 90° (1.18 nm²) that is 35 Å high.", "dft": "Plane-wave PAW DFT in our DFT code, with a cutoff of 510 eV (around which the plane waves fade out), a 2×2 mesh of k-points shifted from Γ by 0.5 and 0.5 of a step, Gaussian smearing of 0.02 eV and a dipole correction. Structures were converged on r²SCAN+rVV10's own forces, to 0.03 eV/Å unless a doubt says otherwise, by our optimiser, in which a learned potential only chooses the next point. Each energy is then a single point with a search for lower electronic states, magnetic ones included. The values in HSE06-D3(BJ), rev-vdW-DF2 and RPBE are such single points on r²SCAN+rVV10's structures, and not those methods' own minima or saddles. RPBE has no dispersion term, so can put a state that dispersion binds, as it does a large adsorbed molecule, far too high.", "search": "Each slab was relaxed by DFT from the built lattice, with no search for rebuilt forms, so a lower form may exist."}, "known_errors": ["This sort of step missed our check against measurements. Against 6 measured segregation enthalpies on Si(001) and Ge(001), r²SCAN+rVV10 was off by 0.29 eV on average (53% of their mean size), and too low in 4. On the same structures the error was 0.30 eV (53%) in HSE06-D3(BJ), 0.26 eV (47%) in rev-vdW-DF2, 0.28 eV (51%) in RPBE. Of 9 differences over 0.3 eV between those cases, r²SCAN+rVV10 had the right sign in 8, and was off by 0.39 eV (72%) on average. The references are all one laboratory's, from growth that may not have reached equilibrium, and no compound was checked.", "On our structures, mostly of non-metals, VASP's single points repeated 133 of r²SCAN+rVV10's barriers to 0.008 eV on average (1% of their mean size), and 159 reaction energies to 0.012 eV (1%). A finer k-mesh moved such values by under 0.01 eV on average (under 1%), and by 0.17 eV at most.", "Segregation energies can depend more on the k-mesh than that average, where the dopant gives a carrier. A dopant can also give its carrier to the surface's own states, and its energy then needn't have levelled off by the deep reference's layer.", "Energies are electronic ones, extrapolated to no smearing, with no zero-point, thermal or entropy terms and no spin–orbit coupling. They hold for this slab and coverage, and the slab's size wasn't varied for this case."], "doubts": ["Some of these results are doubtful; see the notes after them."], "values": [{"quantity": "segregation energy to the second atomic layer", "definition": "The neutral slab's energy with the Be atom there, less that with it in the tenth atomic layer, so it's negative where the shallower site is favoured. There is one Be atom to 118 Å² of the face, so neither state is the dilute bulk's. Where a layer has several such sites, the lowest counts. A state whose carrier was spread out was also relaxed from the structure and moments of one in which it's trapped.", "eV": {"r²SCAN+rVV10": 0.09, "HSE06-D3(BJ)": -0.17, "rev-vdW-DF2": 0.29, "RPBE": 0.28}, "agreement": "The slab's 3 methods with dispersion disagree on the sign, and span 0.46 eV. RPBE, without dispersion, has the same sign as r²SCAN+rVV10."}, {"quantity": "segregation energy to the fourth atomic layer", "definition": "As for the value before, at this site.", "eV": {"r²SCAN+rVV10": -0.11, "HSE06-D3(BJ)": -0.15, "rev-vdW-DF2": -0.14, "RPBE": -0.18}, "agreement": "The slab's 3 methods with dispersion agree on the sign, and span 0.04 eV, or 36% of r²SCAN+rVV10's value. RPBE, without dispersion, has the same sign as r²SCAN+rVV10."}, {"quantity": "segregation energy to the sixth atomic layer", "definition": "As for the value before, at this site.", "eV": {"r²SCAN+rVV10": 0.03, "HSE06-D3(BJ)": 0.02, "rev-vdW-DF2": 0.0, "RPBE": -0.02}, "agreement": "The slab's 3 methods with dispersion span 0.03 eV."}, {"quantity": "segregation energy to the eighth atomic layer", "definition": "As for the value before, at this site.", "eV": {"r²SCAN+rVV10": -0.01, "HSE06-D3(BJ)": -0.01, "rev-vdW-DF2": -0.03, "RPBE": -0.04}, "agreement": "The slab's 3 methods with dispersion agree on the sign, and span 0.02 eV."}], "notes": ["In HSE06-D3(BJ) the total moment of 4 of the states doesn't fit the number of electrons, since levels are partly filled over the k-points. A state with a gap may lie lower in that method."], "states": {"about": "All of these are r²SCAN+rVV10's, unless a key names another method. An atom's number is its place in the cell, and a bonded neighbour is any atom within about 1.3 times the sum of the covalent radii, which at a saddle can be a mere contact. Bader's charges are left out where their basins were doubtful, and on a slab with covalent bonds between like atoms, where their signs can mislead. Löwdin's are on another scale, and are too positive by the electrons that their orbitals miss, as their mean shows. Atoms' moments are Hirshfeld's. A slab's gap and edges are those of the whole thin slab at its k-points, surface states and underside included, so they aren't the material's own. Those points omit Γ, so they can overstate even the slab's gap, and serve only to compare states. The dipole is the whole cell's, and is positive where its positive end is on top.", "each": [{"state": "Be in the second atomic layer", "formula": "BeGa₅₅P₆₄H₁₆", "forms_relaxed_by_dft": 1, "bonded_neighbours_Å": {"Be12": "P19 2.18, P4 2.19, P1 2.20, P18 2.24"}, "loewdin_charges_e": {"Be12": 1.37, "mean of all atoms": 0.03}, "moments_muB": {"cell": 1.0, "P1": 0.56, "P19": 0.11}, "gap_eV": {"r²SCAN+rVV10": 0.28, "HSE06-D3(BJ)": 0.73}, "band_edges_from_the_vacuum_eV": {"r²SCAN+rVV10": {"highest_filled": -4.99, "lowest_empty": -4.71}, "HSE06-D3(BJ)": {"highest_filled": -5.23, "lowest_empty": -4.51}}, "dipole_e_Å": -0.14, "positions_Å": "P1 3.68 2.07 25.53; P4 6.19 4.68 25.63; Be12 5.42 2.96 24.51; P18 6.78 1.49 23.52; P19 4.16 4.04 23.09"}, {"state": "Be in the fourth atomic layer", "formula": "BeGa₅₅P₆₄H₁₆", "forms_relaxed_by_dft": 3, "bonded_neighbours_Å": {"Be30": "P19 2.16, P22 2.16, P36 2.17, P37 2.18"}, "loewdin_charges_e": {"Be30": 1.39, "mean of all atoms": 0.03}, "gap_eV": {"r²SCAN+rVV10": 0.0, "HSE06-D3(BJ)": 0.0}, "dipole_e_Å": -0.29, "positions_Å": "P19 4.21 4.20 22.90; P22 6.75 6.74 22.90; Be30 5.48 5.47 21.70; P36 6.80 4.15 20.58; P37 4.15 6.80 20.60"}, {"state": "Be in the sixth atomic layer", "formula": "BeGa₅₅P₆₄H₁₆", "forms_relaxed_by_dft": 2, "bonded_neighbours_Å": {"Be44": "P50 2.18, P36 2.21, P33 2.21, P51 2.22"}, "loewdin_charges_e": {"Be44": 1.38, "mean of all atoms": 0.03}, "gap_eV": {"r²SCAN+rVV10": 0.0, "HSE06-D3(BJ)": 0.0}, "dipole_e_Å": -0.31, "positions_Å": "P33 4.26 1.42 20.42; P36 6.80 3.97 20.40; Be44 5.51 2.72 19.13; P50 6.74 1.48 17.82; P51 4.20 4.03 17.92"}, {"state": "Be in the eighth atomic layer", "formula": "BeGa₅₅P₆₄H₁₆", "forms_relaxed_by_dft": 3, "bonded_neighbours_Å": {"Be60": "P68 2.19, P66 2.19, P50 2.20, P52 2.20"}, "loewdin_charges_e": {"Be60": 1.38, "mean of all atoms": 0.03}, "gap_eV": {"r²SCAN+rVV10": 0.0, "HSE06-D3(BJ)": 0.0}, "dipole_e_Å": -0.31, "positions_Å": "P50 6.91 1.48 17.64; P52 9.46 4.02 17.64; Be60 8.19 2.75 16.38; P66 9.47 1.47 15.15; P68 6.91 4.04 15.15"}, {"state": "Be in the tenth atomic layer", "formula": "BeGa₅₅P₆₄H₁₆", "forms_relaxed_by_dft": 2, "bonded_neighbours_Å": {"Be76": "P83 2.19, P65 2.21, P82 2.21, P68 2.21"}, "loewdin_charges_e": {"Be76": 1.38, "mean of all atoms": 0.03}, "gap_eV": {"r²SCAN+rVV10": 0.0, "HSE06-D3(BJ)": 0.0}, "dipole_e_Å": -0.31, "positions_Å": "P65 4.18 1.49 14.97; P68 6.73 4.03 14.96; Be76 5.46 2.75 13.69; P82 6.74 1.47 12.42; P83 4.20 4.03 12.43"}]}, "notes_on_the_results": {"doubts": ["In the deep reference the dopant's carrier is spread out, while with the dopant in some shallower sites it's trapped on one other atom. Those values include that trapping, which a hybrid tends to favour."]}, "run_times": ["r²SCAN+rVV10 relaxation in our DFT code, with the learned potential PET-MAD choosing the steps, 18 runs (136 atoms): 439 to 5,575 s each on 16 vCPUs (AMD EPYC, Intel Xeon).", "r²SCAN+rVV10 single point in our DFT code, with a search for lower electronic states, 18 runs (136 atoms): 242 to 835 s each on 16 vCPUs (AMD EPYC, AMD EPYC 9755, Intel Xeon, Intel Xeon 6975P-C).", "rev-vdW-DF2 single point in our DFT code, with a search for lower electronic states, 5 runs (136 atoms): 169 to 268 s each on 16 vCPUs (AMD EPYC).", "RPBE single point in our DFT code, with a search for lower electronic states, 5 runs (136 atoms): 211 to 422 s each on 16 vCPUs (AMD EPYC, Intel Xeon, Intel Xeon 6975P-C).", "HSE06-D3(BJ) single point in our DFT code, with a search for lower electronic states, 4 runs (136 atoms): 718 to 2,010 s each on 32 vCPUs (AMD EPYC, AMD EPYC 9755).", "HSE06-D3(BJ) single point in our DFT code, with a search for lower electronic states (136 atoms): 75 s on one H100."]}